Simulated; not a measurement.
{"step": "BH3* + Cl* → BH2* + HCl*", "covered_by": "Cl*, 6 in the cell, or 6.0 a nm²", "face": "Rh(111)", "about": "Part of a network of reactions for the thermal atomic layer deposition of Rh on itself. The slab was cut from the crystal at rev-vdW-DF2's lattice (a = 3.811 Å), and is 6.6 Å thick, with its lowest 50% of atoms held. In rev-vdW-DF2's tests of this slab with Cl, CO and an adatom, a finer k-mesh than the energies' moved an energy of adsorption by up to 0.01 eV (0.6%), a wider cell (where the site was the same) by 0.04 eV (2.1%), and more held layers by 0.06 eV (3.0%), where the percentages are of those energies' mean size. The clean slab has no moment in rev-vdW-DF2, but r²SCAN+rVV10 has a magnetic state that is 3 meV an atom lower, which isn't used.", "method": "Plane-wave PAW DFT in our DFT code. rev-vdW-DF2 made the structures and vibrations, from starts that learned potentials proposed, and r²SCAN+rVV10, optB88-vdW and RPBE are single points on those structures. optB88-vdW is close kin to rev-vdW-DF2, so their agreement shows little. RPBE has no dispersion, so it binds large fragments too weakly, to the slab and to each other. A star marks what is adsorbed. Energies are electronic, with no zero-point energy unless they say so. PET-MAD ran with D3 dispersion. The slab is Rh64, with its lowest 32 atoms held, in a cell of 1.01 nm² by 22.5 Å, with a dipole correction. Its k-mesh is 2×2 shifted for structures and 3×3 shifted for energies, which are extrapolated from a Gaussian smearing of 0.2 eV. Each energy had a search for lower electronic states. rev-vdW-DF2's also tested for a magnet, and the other methods have spin only where it found one. In a bond or a structure the slab's atoms are marked (s) and the layer's (l), and z is from the slab's highest atom under the layer alone. Atoms count as bonded within 1.22 times the sum of their covalent radii plus 0.1 Å, and hollows of different stacking aren't told apart. Wavenumbers are with the slab held still, so by the reduced mass the stretch of a bond to one of its atoms is too low, by up to about half where that atom is much the lighter. The layer is held still too, so the stretch of a heavy atom's bond to one of its light atoms can be several times too low. The layer's copies are spectators, and whatever the equation names is added to them. Every structure has that same count, which stay whole on the slab but are arranged anew, and its energy is taken against the layer alone, as its own search arranged it, which needn't be the lowest way. What is added can squeeze the spectators into the rest of a small cell, which can cost more than on a wide face at this coverage. Only a metal atom that is added, bare or in a complex, may bond to spectators, and not if one of its ligands is their like. Any other bond to one counts as another species, and so as another step. Whether such a layer would form, or last at a process's temperature, isn't tested here. Each reactant and product is at its lowest found, in a cell of its own with the whole layer.", "the_layer_alone_in_rev-vdW-DF2": {"copies_by_their_bonds": {"Cl to 3 Rh": 4, "Cl to 2 Rh": 2}}, "search": "The learned potential PET-MAD began 18 scans and 40 guesses with the bonds half made, tried tops in 48 further arrangements of the spectators, and refined the lowest. DFT tried 3 of its lowest paths, and a lower one may exist. Moves between sites, of the spectators too, are taken to be faster than the step.", "known_errors": ["Against 15 barriers of small molecules on Ru, Rh, Ir and NiAl, derived from measurements (three are those of functionals that match molecular beams, one of them RPBE), the mean absolute error was 0.41 eV (46% of the mean size) in rev-vdW-DF2, 0.50 (55%) in r²SCAN+rVV10, 0.35 (39%) in optB88-vdW and 0.16 (18%) in RPBE. On average rev-vdW-DF2 put the 7 from the gas 0.56 eV (77%) too low, the 5 splittings on the surface 0.29 eV (31%) too low and the 3 recombinations 0.28 eV (22%) too high. In rev-vdW-DF2, 29 differences between them of over 0.2 eV (0.87 on average) were 58% off, and 86% had the right sign. So rev-vdW-DF2 missed our pass mark (0.2 eV and 25%, with differences under 50% off and 85% right in sign). RPBE met it. Trends between faces are barely tested. No measured case had a halogen, a precursor or a large ligand, or was on Mo or a silicide.", "That check is of clean faces. Among spectators only two values were checked, water's binding among O on Ru and CO's barrier to burning among O on Rh (with 0.44 of a layer, against the measured 0.5), and the mean absolute error was 0.18 eV (20% of the mean size) in rev-vdW-DF2, 0.33 (37%) in r²SCAN+rVV10, 0.18 (21%) in optB88-vdW and 0.27 (30%) in RPBE. These are too few for a pass.", "A lower arrangement may exist. A fragment that is no step's reactant has seldom had such a start.", "Of 161 random states and tops on covered faces, a search twice as long from another seed found one lower by over 0.1 eV for 29 (18%), by 1.12 eV at most, and only a higher one for 25. It found one for 1 of the 2 that had none.", "In 14 random cases with no spin in the narrower cells, VASP's r²SCAN+rVV10 gave the saddles' heights over their two ends within 0.008 eV of this program's on average (1.0% of their mean size), and 0.04 eV at worst."], "outcome": "On the lowest proposed path DFT couldn't converge this step's saddle, so the barrier is only an estimate, which may be too high or too low. The top is no stationary point: DFT relaxed it with its reacting coordinates held where PET-MAD's path was highest, and with springs on any other bond within the adsorbate that was about to part. ", "reaction_energy_eV": {"covered": {"rev-vdW-DF2": 0.31, "r²SCAN+rVV10": 0.33, "optB88-vdW": 0.3, "RPBE": 0.25, "range": "0.08 eV, 27% of their mean size (0.03 eV without RPBE)", "signs": "agree"}, "clean": {"rev-vdW-DF2": 1.4, "r²SCAN+rVV10": 1.62, "optB88-vdW": 1.3, "RPBE": 1.12}}, "in_rev-vdW-DF2": {"apart": {"BH3*": "B to 3 Rh; H to 1 Rh (×2)", "Cl*": "Cl to 2 Rh", "BH2*": "B to 3 Rh; H to 1 Rh", "HCl*": "Cl to 1 Rh"}, "at_the_top": {"bonds_to_the_slab_Å": {"B1–Rh(s)": [2.08, 2.12, 2.15], "H2–Rh(s)": [1.87], "H4–Rh(s)": [1.65], "Cl5–Rh(s)": [2.45]}, "own_bonds_Å": {"B1–H3": 1.2, "B1–H4": 1.39, "H2–Cl5": 1.5}, "bader_charge_e": 0.07, "bader_charges_e": {"B1": 0.91, "H2": 0.23, "H3": -0.52, "H4": -0.22, "Cl5": -0.32}, "work_function_eV": {"the_layer_alone": 5.45, "with_it": 5.61}, "wavenumbers_cm-1": "198i 102 159 238 316 385 491 531 583 702 726 935 1240 1818 2527", "to_the_nearest_spectators_Å": ["H2–Cl(l) 2.61", "H4–Cl(l) 2.66", "B1–Cl(l) 3.06"]}}, "notes": ["The clean face's top is no saddle."], "notes_on_the_results": {"doubts": ["Another path has a saddle in rev-vdW-DF2, at +0.63 eV from this top."]}, "run_times": ["a search for a fragment's layers with the learned potential PET-MAD (80 atoms): 1,320 s on 16 vCPUs (AMD EPYC).", "anneals by molecular dynamics, and relaxations with a learned potential, and not DFT (70 atoms): 82 s on one shared H100.", "relaxations with a learned potential, and not DFT (70 atoms): 1 s on one shared H100.", "rev-vdW-DF2 relaxation of a slab in our DFT code, 5 runs (70 atoms): 43 to 90 s each on 16 vCPUs (AMD EPYC, Intel Xeon).", "rev-vdW-DF2 single point on a slab in our DFT code, with a search for lower electronic states, 3 runs (70 to 75 atoms): 22 to 1,001 s each on 16 vCPUs (AMD EPYC, Intel Xeon).", "a search for a fragment's poses with the learned potential PET-MAD (68 atoms): 117 s on 16 vCPUs (AMD EPYC).", "a search for a step's saddles with the learned potential PET-MAD, 2 runs (69 to 75 atoms): 1,608 to 2,753 s each on 16 vCPUs (AMD EPYC, Intel Xeon).", "a search for a fragment's poses among spectators with the learned potential PET-MAD (74 atoms): 343 s on 16 vCPUs (Intel Xeon).", "rev-vdW-DF2 search for a saddle and its ends in our DFT code, with the learned potential PET-MAD choosing the steps (75 atoms): 4,878 s on 16 vCPUs (AMD EPYC).", "r²SCAN+rVV10 single point on a slab in our DFT code, with a search for lower electronic states, 2 runs (70 to 75 atoms): 106 to 526 s each on 16 vCPUs (AMD EPYC, Intel Xeon).", "optB88-vdW single point on a slab in our DFT code, with a search for lower electronic states, 2 runs (70 to 75 atoms): 40 to 204 s each on 16 vCPUs (AMD EPYC, Intel Xeon).", "RPBE single point on a slab in our DFT code, with a search for lower electronic states, 2 runs (70 to 75 atoms): 27 to 113 s each on 16 vCPUs (AMD EPYC, Intel Xeon).", "rev-vdW-DF2 force constants of an adsorbate by finite differences in our DFT code (75 atoms): 415 s on 16 vCPUs (AMD EPYC)."]}